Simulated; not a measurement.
{"series": "cyclo[C(CH2CH3)(O)CHCHCHCH]* → (EtCp)* + O* (EtCp is ethylcyclopentadienyl, C7H9), on the clean faces of conductors", "what_changes": "the face", "about": "These values are gathered from the members' own records, and the series may have further members that aren't given here. A pair of members is compared in the methods that have both. The methods disagree on it if two put it in opposite orders, each by more than any stated margin, and it's otherwise too close to tell if one is within that margin. Signs are counted likewise. A percentage is null where the mean size is within the margin. Agreement between methods doesn't show that they're right.", "quantities": [{"quantity": "the reaction's energy, in eV", "methods_and_checks": ["Plane-wave PAW DFT. rev-vdW-DF2 made the structures and vibrations, from starts that learned potentials proposed, and r²SCAN+rVV10, optB88-vdW and RPBE are single points on those structures. optB88-vdW is close kin to rev-vdW-DF2, so their agreement shows little, and RPBE has no dispersion, so it binds large fragments too weakly. A star marks what is adsorbed. Each fragment is alone in its cell on a clean face, where a film that grows is crowded and rough. Energies are electronic, with no zero-point energy unless they say so. Against 9 binding energies of H, O and small molecules on Ru, Rh and Ir, derived from measurements, the mean absolute error was 0.33 eV (29% of the mean size) in rev-vdW-DF2, 0.49 (43%) in r²SCAN+rVV10, 0.33 (29%) in optB88-vdW and 0.29 (25%) in RPBE. In rev-vdW-DF2, all of them were too strong. RPBE's error is mostly that of NH₃ and two alkanes, which it binds too weakly or not at all. In rev-vdW-DF2, 7 differences between them of over 0.2 eV (0.61 on average) were 25% off, and 100% had the right sign. So rev-vdW-DF2 missed our pass mark (0.2 eV and 25%, with differences under 50% off and 85% right in sign). Trends between faces are barely tested. No measured case had a halogen, a precursor or a large ligand, or was on Mo or a compound."], "members": [{"member": "Co(0001)", "rev-vdW-DF2": -1.04, "r²SCAN+rVV10": -0.64, "optB88-vdW": -1.07, "RPBE": -1.05}, {"member": "Ir(100)", "rev-vdW-DF2": -0.7, "r²SCAN+rVV10": -0.68, "optB88-vdW": -0.69, "RPBE": -0.72}, {"member": "Ir(111)", "rev-vdW-DF2": -0.42, "r²SCAN+rVV10": -0.52, "optB88-vdW": -0.39, "RPBE": -0.19}, {"member": "Ir(211)", "rev-vdW-DF2": -0.94, "r²SCAN+rVV10": -0.99, "optB88-vdW": -0.93, "RPBE": -0.85}, {"member": "Mo(110)", "rev-vdW-DF2": -1.56, "r²SCAN+rVV10": -1.63, "optB88-vdW": -1.56, "RPBE": -1.6}, {"member": "Ni(111)", "rev-vdW-DF2": -1.01, "r²SCAN+rVV10": -0.94, "optB88-vdW": -0.98, "RPBE": -0.96}, {"member": "Rh(111)", "rev-vdW-DF2": -1.02, "r²SCAN+rVV10": -1.17, "optB88-vdW": -1.0, "RPBE": -0.77}, {"member": "Rh(211)", "rev-vdW-DF2": -0.97, "r²SCAN+rVV10": -1.0, "optB88-vdW": -0.98, "RPBE": -1.08}, {"member": "Ru(0001)", "rev-vdW-DF2": -1.48, "r²SCAN+rVV10": -1.65, "optB88-vdW": -1.44, "RPBE": -1.22}, {"member": "Ru(10-15)", "rev-vdW-DF2": -1.41, "r²SCAN+rVV10": -1.44, "optB88-vdW": -1.36, "RPBE": -1.57}], "agreement": {"margin": 0.05, "all methods but RPBE": {"on_each_member's_sign": {"agree": 10, "disagree": 0}, "on_each_pair's_order": {"agree": 34, "disagree": 4, "too_close_to_tell": 7}}, "all methods": {"on_each_member's_sign": {"agree": 10, "disagree": 0}, "on_each_pair's_order": {"agree": 30, "disagree": 8, "too_close_to_tell": 7}}, "r²SCAN+rVV10 against rev-vdW-DF2": {"on_each_member's_sign": {"agree": 10, "disagree": 0}, "on_each_pair's_order": {"agree": 34, "disagree": 2, "too_close_to_tell": 9}, "mean_difference": -0.011, "mean_absolute_difference_as_percent_of_the_mean_size": 10.3, "mean_absolute_difference_in_changes_between_members_as_percent_of_their_mean_size": 40.5}, "optB88-vdW against rev-vdW-DF2": {"on_each_member's_sign": {"agree": 10, "disagree": 0}, "on_each_pair's_order": {"agree": 38, "disagree": 0, "too_close_to_tell": 7}, "mean_difference": 0.015, "mean_absolute_difference_as_percent_of_the_mean_size": 2.2, "mean_absolute_difference_in_changes_between_members_as_percent_of_their_mean_size": 7.1}, "RPBE against rev-vdW-DF2": {"on_each_member's_sign": {"agree": 10, "disagree": 0}, "on_each_pair's_order": {"agree": 34, "disagree": 2, "too_close_to_tell": 9}, "mean_difference": 0.054, "mean_absolute_difference_as_percent_of_the_mean_size": 11.6, "mean_absolute_difference_in_changes_between_members_as_percent_of_their_mean_size": 44.0}}}, {"quantity": "the barrier, as the rise from the reactants to the highest of them, the top and the products, in eV", "methods_and_checks": ["Plane-wave PAW DFT. rev-vdW-DF2 made the structures and vibrations, from starts that learned potentials proposed, and r²SCAN+rVV10, optB88-vdW and RPBE are single points on those structures. optB88-vdW is close kin to rev-vdW-DF2, so their agreement shows little, and RPBE has no dispersion, so it binds large fragments too weakly. A star marks what is adsorbed. Each fragment is alone in its cell on a clean face, where a film that grows is crowded and rough. Energies are electronic, with no zero-point energy unless they say so. Against 15 barriers of small molecules on Ru, Rh, Ir and NiAl, derived from measurements (three are those of functionals that match molecular beams, one of them RPBE), the mean absolute error was 0.41 eV (46% of the mean size) in rev-vdW-DF2, 0.50 (55%) in r²SCAN+rVV10, 0.35 (39%) in optB88-vdW and 0.16 (18%) in RPBE. On average rev-vdW-DF2 put the 7 from the gas 0.56 eV (77%) too low, the 5 splittings on the surface 0.29 eV (31%) too low and the 3 recombinations 0.28 eV (22%) too high. In rev-vdW-DF2, 29 differences between them of over 0.2 eV (0.87 on average) were 58% off, and 86% had the right sign. So rev-vdW-DF2 missed our pass mark (0.2 eV and 25%, with differences under 50% off and 85% right in sign). RPBE met it. Trends between faces are barely tested. No measured case had a halogen, a precursor or a large ligand, or was on Mo or a silicide."], "members": [{"member": "Co(0001)", "rev-vdW-DF2": 0.35, "r²SCAN+rVV10": 0.81, "optB88-vdW": 0.3, "RPBE": 0.4}, {"member": "Ir(100)", "rev-vdW-DF2": 0.59, "r²SCAN+rVV10": 0.73, "optB88-vdW": 0.59, "RPBE": 0.61}, {"member": "Ir(111)", "rev-vdW-DF2": 0.89, "r²SCAN+rVV10": 0.9, "optB88-vdW": 0.89, "RPBE": 1.05}, {"member": "Ir(211)", "rev-vdW-DF2": 1.07, "r²SCAN+rVV10": 1.05, "optB88-vdW": 1.08, "RPBE": 1.48}, {"member": "Mo(110)", "rev-vdW-DF2": 0.25, "r²SCAN+rVV10": 0.25, "optB88-vdW": 0.22, "RPBE": 0.28}, {"member": "Ni(111)", "rev-vdW-DF2": 0.34, "r²SCAN+rVV10": 0.39, "optB88-vdW": 0.32, "RPBE": 0.44}, {"member": "Rh(111)", "rev-vdW-DF2": 0.39, "r²SCAN+rVV10": 0.38, "optB88-vdW": 0.38, "RPBE": 0.55}, {"member": "Rh(211)", "rev-vdW-DF2": 0.44, "r²SCAN+rVV10": 0.4, "optB88-vdW": 0.41, "RPBE": 0.66}, {"member": "Ru(0001)", "rev-vdW-DF2": 0.12, "r²SCAN+rVV10": 0.13, "optB88-vdW": 0.11, "RPBE": 0.2}, {"member": "Ru(10-15)", "rev-vdW-DF2": 0.15, "r²SCAN+rVV10": 0.19, "optB88-vdW": 0.14, "RPBE": 0.2}], "agreement": {"margin": 0.05, "all methods but RPBE": {"on_each_member's_sign": {"agree": 10, "disagree": 0}, "on_each_pair's_order": {"agree": 37, "disagree": 3, "too_close_to_tell": 5}}, "all methods": {"on_each_member's_sign": {"agree": 10, "disagree": 0}, "on_each_pair's_order": {"agree": 36, "disagree": 3, "too_close_to_tell": 6}}, "r²SCAN+rVV10 against rev-vdW-DF2": {"on_each_member's_sign": {"agree": 10, "disagree": 0}, "on_each_pair's_order": {"agree": 37, "disagree": 2, "too_close_to_tell": 6}, "mean_difference": 0.064, "mean_absolute_difference_as_percent_of_the_mean_size": 17.0, "mean_absolute_difference_in_changes_between_members_as_percent_of_their_mean_size": 38.3}, "optB88-vdW against rev-vdW-DF2": {"on_each_member's_sign": {"agree": 10, "disagree": 0}, "on_each_pair's_order": {"agree": 40, "disagree": 0, "too_close_to_tell": 5}, "mean_difference": -0.015, "mean_absolute_difference_as_percent_of_the_mean_size": 3.7, "mean_absolute_difference_in_changes_between_members_as_percent_of_their_mean_size": 5.9}, "RPBE against rev-vdW-DF2": {"on_each_member's_sign": {"agree": 10, "disagree": 0}, "on_each_pair's_order": {"agree": 39, "disagree": 0, "too_close_to_tell": 6}, "mean_difference": 0.128, "mean_absolute_difference_as_percent_of_the_mean_size": 27.9, "mean_absolute_difference_in_changes_between_members_as_percent_of_their_mean_size": 36.4}}}]}